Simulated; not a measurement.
{"formula": "ReF7", "space_group": "P-1", "property": "refractive index and optical absorption", "method": {"name": "r²SCAN+rVV10 by independent particles, moved to HSE06's gap, without excitons, local fields, phonons or spin–orbit coupling", "program": "dft", "known_error": "In our tests on three crystals of molecules or rare-gas atoms the refractive index was 6 to 9% too high, partly because their relaxed cells are denser than the measured ones."}, "notes": ["If p, d or f levels of Re form a band edge, spin–orbit coupling mixes them, which can brighten a weak or forbidden transition, though not one that parity forbids.", "The onsets rest on HSE06's gap, which is too narrow in such crystals, and leave out excitons, which lower a real edge and so take back much of that error, or reverse it. In our two tests, that gap lay 0.3 and 0.4 eV above the measured edge of absorption.", "Coordinates of k are in the reciprocal axes of the conventional cell.", "The remaining notes are on the crystal's structure and ground state.", "In a crystal of molecules, the gap in r²SCAN+rVV10 was typically 35 to 45% narrower than by G₀W₀ in our tests."], "caution": "Some of these results are doubtful; see the notes after them.", "values": {"refractive_index_at_long_wavelengths": 1.76, "electronic_permittivity": 3.11, "refractive_index_at_589_nm": 1.8, "refractive_index_at_589_nm_by_polarisation": {"at 25° from a": 1.77, "at 31° from c": 1.81, "at 25° from b": 1.82}, "birefringence_at_long_wavelengths": 0.043, "birefringence_at_589_nm": 0.048, "abbe_number": 28, "onset_of_direct_absorption_at_1_per_μm_eV": 4.52, "onset_above_band_gap_eV": 0.17, "onset_of_direct_absorption_at_10_per_μm_eV": 5.46, "direct_absorption_at_589_nm_per_μm": 0, "efficiency_of_an_ideal_solar_cell_0.5_μm_thick_by_direct_absorption_percent": 0.0}, "structure": {"cell": {"a": 4.842, "b": 5.15, "c": 8.811, "alpha": 85.36, "beta": 98.5, "gamma": 111.75}, "sites": [["Re", "2i", 0.1367, 0.3498, 0.2457], ["F", "2i", 0.0286, 0.7467, 0.5709], ["F", "2i", 0.1195, 0.4518, 0.765], ["F", "2i", 0.2167, 0.9287, 0.8208], ["F", "2i", 0.2677, 0.6315, 0.099], ["F", "2i", 0.3372, 0.1353, 0.3508], ["F", "2i", 0.2481, 0.1931, 0.0947], ["F", "2i", 0.4222, 0.6242, 0.3633]], "relaxed_in": "r²SCAN+rVV10", "starting_structure": "a calculated one from the Materials Project"}, "ground_state": {"method": "r²SCAN+rVV10", "program": "dft", "energy_above_hull_meV_per_atom": 0, "magnetic_order": "none"}, "notes_on_the_results": {"notes": ["Every transition is moved up by 1.42 eV, which makes the least direct gap 4.38 eV, as in HSE06. The band gap in HSE06 is 4.36 eV, and without phonons nothing is absorbed between the two.", "The transition across r²SCAN+rVV10's least direct gap, at a point near k = (0.31, −0.07, 0.36), is forbidden or nearly so: its Kane energy 2|p|²/m is under 0.01 eV. No transition at that point up to 3.0 eV higher has a mean Kane energy of 1 eV.", "The polarisations' onsets lie close together: their spread, from where one reaches 1 per μm to where all do, is 0.07 eV.", "Up to 11 eV, the mean ε₂, smoothed by 0.1 eV, has peaks of 3.6 at 5.8 eV, 5.5 at 6.6 eV, 2.9 at 9.2 eV and 4.6 at 10.1 eV.", "Spin–orbit coupling, which is left out, narrows the least direct gap by 0.06 eV, and may move the onsets by as much.", "The remaining notes are on the crystal's structure and ground state.", "The crystal's relaxation moved far from the starting structure."]}, "run_times": {"this_property": ["HSE06 single point with band energies (16 atoms, 48 k-points, bands at 7 k-points): 47 s on 16 vCPUs (Intel Xeon).", "r²SCAN+rVV10 single point with independent-particle optics (16 atoms, 90 k-points, 120 bands, k·p interpolation between the k-points): 12 s on 16 vCPUs (AMD EPYC).", "r²SCAN+rVV10 single point with independent-particle optics (16 atoms, 90 k-points, 1 k-point for the optics, 35 empty bands): 14 s on 16 vCPUs (Intel Xeon).", "Together these used 19 vCPU-minutes."]}}